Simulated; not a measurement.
{"formula": "Sb2Se3", "space_group": "P2_1/m", "property": "refractive index and optical absorption", "method": {"name": "r²SCAN+rVV10 by independent particles, moved to HSE06's gap, without excitons, local fields, phonons or spin–orbit coupling", "program": "dft", "known_error": "In our tests on 54 crystals with direct gaps over 1.2 eV, it missed the refractive index measured below the gap by 3% on average, while Abbe numbers were about a quarter too high, and absorption near the edge was often only half the measured."}, "notes": ["Local fields would lower the index and the absorption most for light polarised perpendicular to its layers. In our tests on four layered semiconductors, that index less the one within the layers was 0.2 to 0.6 too high, so a large birefringence may be half the real one, and a small one many times too small or of the wrong sign. If p, d or f levels of Sb form a band edge, spin–orbit coupling mixes them, which can shrink the spread between polarisations."], "caution": "Some of these results are doubtful; see the notes after them.", "values": {"refractive_index_at_long_wavelengths": 4.35, "electronic_permittivity": 19.0, "refractive_index_at_589_nm": 4.61, "refractive_index_at_589_nm_by_polarisation": {"along b": 4.91, "at 5° from a": 3.79, "nearly perpendicular to the ab plane": 5.21}, "birefringence_at_long_wavelengths": 1.451, "birefringence_at_589_nm": 1.414, "abbe_number": null, "onset_of_direct_absorption_at_1_per_μm_eV": 0.85, "onset_above_band_gap_eV": 0.35, "onset_of_direct_absorption_at_10_per_μm_eV": 1.38, "direct_absorption_at_589_nm_per_μm": 47, "efficiency_of_an_ideal_solar_cell_0.5_μm_thick_by_direct_absorption_percent": 11.6}, "measured": ["Measured on Sb2Se3 (Sb2S3 type, Pnma): electronic permittivity 15.1 (single crystal, along c, 300 K, infrared reflectivity).", "Measured on Sb2Se3 (Pnma): electronic permittivity 13.7 (in the basal plane).", "Measured on Sb2Se3 (Pnma): refractive index 5.132 (at 633 nm, crystalline state, ellipsometry).", "Measured on Sb2Se3 (Pnma): refractive index 4.939 (at 800 nm, crystalline state, ellipsometry).", "Measured on Sb2Se3 (Pnma): refractive index 4.05 (at 1550 nm, crystalline state, ellipsometry).", "Measured on Sb2Se3 (amorphous): refractive index 4.013 (at 633 nm, ellipsometry)."], "structure": {"cell": {"a": 6.317, "b": 3.997, "c": 11.278, "beta": 97.17}, "sites": [["Sb", "2e", 0.18, 0.25, 0.1252], ["Sb", "2e", 0.2367, 0.25, 0.4706], ["Se", "2e", 0.5888, 0.25, 0.3703], ["Se", "2e", 0.7721, 0.25, 0.0504], ["Se", "2e", 0.9334, 0.25, 0.7043]], "relaxed_in": "r²SCAN+rVV10", "starting_structure": "a calculated one from the Open Quantum Materials Database"}, "ground_state": {"method": "r²SCAN+rVV10", "program": "dft", "energy_above_hull_meV_per_atom": 43, "magnetic_order": "none"}, "notes_on_the_results": {"notes": ["Every transition is moved up by 0.17 eV, which makes the least direct gap 0.77 eV, as in HSE06. The band gap in HSE06 is 0.50 eV, and without phonons nothing is absorbed between the two.", "The transition across r²SCAN+rVV10's least direct gap, at Γ, is allowed: its Kane energy 2|p|²/m is 2.83 eV, as a mean over polarisations.", "Some polarisation reaches 1 per μm at 0.78 eV, and at 1.18 eV all of them do, a spread of 0.40 eV. The first polarisation lies nearly perpendicular to the ab plane and the last at 14° from a, 85° apart.", "Up to 8 eV, the mean ε₂, smoothed, has a peak of 25 at 2.6 eV.", "Light of 589 nm lies above the direct gap, so the index there is the real part of a complex one, which we haven't tested and which can change fast with the wavelength. The mean index doesn't rise from 656 nm to 486, where it is 4.71 and 4.31, so it has no Abbe number.", "Sunlight (AM1.5G) offers 66.6 mA/cm² above the band gap of 0.50 eV, of which a film 500 nm thick on a mirror, with no reflection at its front, absorbs 52.5 by direct transitions. With only the radiative loss of a perfect absorber with that gap, a film's efficiency would be 11.6%.", "Spin–orbit coupling, which is left out, narrows the least direct gap by 0.11 eV, and may move the onsets by as much.", "The onsets share the error of HSE06's gap. In our tests on 27 semiconductors to which it gave under 1 eV, HSE06 missed the measured gap by 0.2 eV on average.", "The remaining notes are on the crystal's structure and ground state.", "The crystal's relaxation moved far from the starting structure.", "The crystal lies 43 meV per atom above another structure of this formula, a measured one (COD 1537807) in space group Pnma, whose strongest bonds, judged by their lengths, form chains.", "In r²SCAN+rVV10, a gap as narrow as this crystal's is often half the real one, or less."]}, "run_times": {"this_property": ["HSE06 single point with band energies (10 atoms, 70 k-points, bands at 7 k-points): 42 s on 16 vCPUs (AMD EPYC).", "r²SCAN+rVV10 single point with independent-particle optics, 2 runs (10 atoms, 120 k-points): 32 s (1 k-point for the optics, 16 empty bands) and 39 min (51 empty bands) on 4 vCPUs (AMD EPYC).", "Together these used 2.8 vCPU-hours."]}}